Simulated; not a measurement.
{"formula": "La3Al2MoO9", "space_group": "P-3m1", "property": "Bader charges", "method": {"name": "r²SCAN+U (U = 2.7 eV on Mo), with Bader's analysis of the density", "program": "our DFT code", "known_error": "In our tests on over 100 crystals, our DFT code's and VASP's mean charges of an element differed by 0.01 e in the median, and by about 0.3 e at most, in perchlorates, where our DFT code's match a calculation with all the electrons."}, "notes": ["Sites are numbered by element in the order of the structure's list, and are given only where an element's atoms differ by 0.05 e or more.", "A Bader charge is not an oxidation state: in a salt it's usually smaller, and in an alloy it also counts how the atoms share the space.", "Our own script averages the atoms' charges, and gives any maximum of the density on a bond between two like atoms of a non-metal or metalloid to those atoms.", "The remaining notes are on the crystal's structure and ground state.", "The gap in r²SCAN+U may be too narrow, but a U on Mo or W can also open a gap in a crystal that is really a metal.", "r²SCAN+U can choose the wrong magnetic order, or give one to a crystal that really has none."], "caution": "The crystal's structure or ground state is in some doubt; see the notes after the results.", "values": {"mean_charges_e": {"La": 2.14, "Al": 2.6, "Mo": 1.95, "O": -1.51}, "charges_of_unlike_sites_e": {"O1": -1.58, "O2": -1.47}, "mean_basin_volumes_Å3": {"La": 17.6, "Al": 3.0, "Mo": 10.7, "O": 11.7}}, "structure": {"cell": {"a": 5.455, "c": 6.795}, "sites": [["La", "1a", 0, 0, 0], ["La", "2d", "1/3", "2/3", 0.3219], ["Al", "2d", "1/3", "2/3", 0.8408], ["Mo", "1b", 0, 0, 0.5], ["O", "3e", 0.5, 0, 0], ["O", "6i", 0.1729, 0.8271, 0.683]], "relaxed_in": "r²SCAN+U (U = 2.7 eV on Mo)", "starting_structure": "a calculated one from the Alexandria database"}, "ground_state": {"method": "r²SCAN+U", "program": "our DFT code", "energy_above_hull_meV_per_atom": 73, "magnetic_order": "antiferromagnetic"}, "notes_on_the_results": {"notes": ["The remaining notes are on the crystal's structure and ground state.", "A non-collinear magnetic order, of which none was calculated, is likely to be lower."]}, "run_times": {"this_property": ["Our DFT code, r²SCAN+U single point with Bader charges (30 atoms, 144 k-points, spin-polarised): 43 s on 16 vCPUs (AMD EPYC)."]}}